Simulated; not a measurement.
{"formula": "RbTbSe2", "space_group": "R-3m", "property": "the band gap in LAK, TASK, mTASK or HLE17, semilocal stand-ins for a hybrid", "method": {"name": "a meta-GGA made for gaps, starting from the crystal as relaxed in r²SCAN+rVV10", "program": "VASP 6.6.1", "settings": {"functional": "HLE17"}, "run_in": "HLE17", "in_general": "Each meta-GGA is self-consistent on the ground state's structure and magnetic order, without spin–orbit coupling. In our tests against measured gaps, mean errors for s–p semiconductors and wide-gap insulators were: TASK +0.1 and −0.5 eV, mTASK +0.4 and +0.5, LAK −0.2 and −2.4, HLE17 −0.3 and −1.7, and r²SCAN −0.6 and −2.5. All were low for oxides with empty d shells, and TASK averaged −0.7 in oxides and fluorides. VASP gives the levels, and our own scripts find the band edges. Any check in GPAW calls Libxc through a wrapper of our own for LAK and HLE17, and makes some of its PAW files afresh.", "caveats": ["HLE17's authors scaled its exchange and correlation empirically, partly to match semiconductors' measured band gaps, and this crystal may have been among those used.", "Our PAW files hold the 4f electrons of Tb in the core, as those of a trivalent ion, so its 4f moments and levels are left out unless a method treats that shell by name."]}, "values": {"band_gap_in_HLE17_in_eV": 2.5, "excess_of_the_least_direct_gap_over_the_band_gap_in_HLE17_in_eV": 0.65}, "structure": {"cell": {"a": 4.207, "c": 23.691}, "sites": [["Rb", "3a", 0, 0, 0], ["Tb", "3b", 0, 0, 0.5], ["Se", "6c", 0, 0, 0.2327]], "relaxed_in": "r²SCAN+rVV10", "starting_structure": "a measured one from the Crystallography Open Database"}, "notes_on_the_results": {"notes": ["Band gap in HLE17, by VASP, on the structure that r²SCAN+rVV10 gave: 2.50 eV, indirect, from Γ to the zone-boundary point k = (0, 0.5, 1). The least direct gap is 3.15 eV, at the zone-boundary point k = (0, 0.5, 1). Here k is in the reciprocal axes of the conventional cell.", "Band gap in r²SCAN+rVV10 itself, by our DFT code in the ground state: 2.21 eV, indirect, from Γ to the zone-boundary point k = (0, 0.5, 1)."]}, "run_times": {"this_calculation": ["VASP, HLE17 ground state and band-edge search (4 atoms, 100 k-points): 48 s on 16 vCPUs (Intel Xeon)."]}}